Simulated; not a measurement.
{"formula": "K2NaRhF6", "space_group": "Fm-3m", "property": "Bader charges", "method": {"name": "r²SCAN, with Bader's analysis of the density", "program": "our DFT code", "known_error": "In our tests on over 100 crystals, our DFT code's and VASP's mean charges of an element differed by 0.01 e in the median, and by about 0.3 e at most, in perchlorates, where our DFT code's match a calculation with all the electrons."}, "notes": ["A Bader charge is not an oxidation state: in a salt it's usually smaller, and in an alloy it also counts how the atoms share the space.", "Our own script averages the atoms' charges, and gives any maximum of the density on a bond between two like atoms of a non-metal or metalloid to those atoms.", "The remaining notes are on the crystal's structure and ground state.", "In our tests on compounds of Rh, Ir, Pd, Pt or Au with oxygen or a halogen, the gap in r²SCAN was typically 30 to 50% narrower than HSE06's, which may itself be too wide."], "values": {"mean_charges_e": {"K": 0.91, "Na": 0.9, "Rh": 1.65, "F": -0.73}, "mean_basin_volumes_Å3": {"K": 19.1, "Na": 7.2, "Rh": 11.5, "F": 14.6}}, "structure": {"cell": {"a": 8.329}, "sites": [["K", "8c", 0.25, 0.25, 0.25], ["Na", "4a", 0, 0, 0], ["Rh", "4b", 0.5, 0.5, 0.5], ["F", "24e", 0.2626, 0, 0]], "relaxed_in": "r²SCAN", "starting_structure": "a measured one from the Crystallography Open Database"}, "ground_state": {"method": "r²SCAN", "program": "our DFT code", "energy_above_hull_meV_per_atom": 0, "magnetic_order": "none"}, "run_times": {"this_property": ["Our DFT code, r²SCAN single point with Bader charges (10 atoms, 7×7×7 k-mesh): 6 s on 4 vCPUs (AMD EPYC)."]}}